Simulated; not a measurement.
{"formula": "Ni21Ge2B6", "space_group": "Fm-3m", "property": "electric field gradients and quadrupole couplings", "method": {"name": "r²SCAN", "program": "our DFT code", "known_error": "In our tests on 74 crystals, none a known magnet or with a U, 83 quadrupole couplings lay typically 10% from the measured ones, but small ones can be far off, and in four salts with nearly degenerate d orbitals Fe's Mössbauer splittings were mostly 1.6 to 3 times too large."}, "notes": ["The gradients are for atoms at rest. Vzz is the tensor's principal value of largest size. A coupling is the size of eQVzz/h, for the isotope's tabulated quadrupole moment Q (Stone, IAEA, INDC(NDS)-0833, 2021). A site's number counts its element's sites in the structure's order.", "The gradients are those of the magnetic state, whose order, uneven filling of the orbitals or slight distortion can give a site a gradient or an asymmetry that the structure's symmetry forbids. Where it makes a site's atoms differ, the largest is given. An NQR line leaves out the hyperfine field of that order, which would split it.", "The remaining notes are on the crystal's structure and ground state.", "r²SCAN can give a metal moments that are too large, or that the real one lacks, and can choose the wrong order."], "caution": "Some of these results are doubtful; see the notes after them.", "values": {"sites": {"Ni1": {"Vzz_1e21_V_per_m2": 0.0}, "Ni2": {"Vzz_1e21_V_per_m2": 2.69, "asymmetry": 0.0, "isotope": "61Ni", "quadrupole_coupling_size_MHz": 10.5, "highest_NQR_line_MHz": 5.27}, "Ni3": {"Vzz_1e21_V_per_m2": -1.5, "asymmetry": 0.95, "isotope": "61Ni", "quadrupole_coupling_size_MHz": 5.87, "highest_NQR_line_MHz": 3.35}, "Ge": {"Vzz_1e21_V_per_m2": 0.0}, "B": {"Vzz_1e21_V_per_m2": 0.29, "asymmetry": 0.0, "Vzz_axis": "along ⟨100⟩", "isotope": "11B", "quadrupole_coupling_size_MHz": 0.287, "highest_NQR_line_MHz": 0.144}}}, "structure": {"cell": {"a": 10.373}, "sites": [["Ni", "4a", 0, 0, 0], ["Ni", "32f", 0.3809, 0.3809, 0.3809], ["Ni", "48h", 0, 0.1683, 0.1683], ["Ge", "8c", 0.25, 0.25, 0.25], ["B", "24e", 0.2736, 0, 0]], "relaxed_in": "r²SCAN", "starting_structure": "a calculated one from the Materials Project"}, "ground_state": {"method": "r²SCAN", "program": "our DFT code", "energy_above_hull_meV_per_atom": 0, "magnetic_order": "ferromagnetic"}, "notes_on_the_results": {"notes": ["Among the atoms of B, Vzz lies along 3 different directions.", "By Löwdin's projections, B's p orbital along the axis of Vzz holds 0.95 electrons, and the two across it 0.99 each on average. These counts move charge from anions to cations, so they compare only between sites with like neighbours, and to about 0.03 electron. In our tests an imbalance of under 0.2 electron followed the gradient poorly.", "The gradient at Ni2 and Ni3 is less sure than the known error says. In our repeats of gradients over 0.3 × 10²¹ V/m² that passed our other checks, our DFT code's and VASP's sizes differed by over a quarter at 17 of 48 sites of Ni and 12 of 44 of Ir, against 4% of all others.", "At Ni2 and Ni3, a coarser mesh of k-points may change the gradient by up to a quarter, or by 0.04 × 10²¹ V/m² where it is small.", "Where the asymmetry is near 1, Vzz's sign and axis say little."]}, "run_times": {"this_property": ["Our DFT code, r²SCAN single point with electric field gradients, 2 runs (29 atoms, spin-polarised): 58 s (7×7×7 k-mesh) and 74 s (6×6×6 k-mesh) on 16 vCPUs (Intel Xeon).", "Our DFT code, r²SCAN single point (29 atoms, 8×8×8 k-mesh, spin-polarised): 61 s on 16 vCPUs (AMD EPYC).", "Together these used 51 vCPU-minutes."]}}